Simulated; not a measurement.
{"formula": "Ag3ZnGa6", "space_group": "P-3m1", "property": "optical response and colour of a metal", "method": {"name": "r²SCAN", "program": "dft", "known_error": "In our tests on 21 metals, its reflectance near 633 nm missed the measured one by 4 percentage points in the median, but by 19 to 28 in copper, TiN and AuAl₂, and in an earlier test by 38 in VN."}, "notes": ["The spectrum is that of independent particles, without local fields or spin–orbit coupling. The free electrons' damping isn't calculated, but taken as 0.1 eV. The transitions between bands are smeared by 0.1 eV, and their lifetimes, which would smooth peaks and dips, are left out.", "A reflectance is a flat surface's at normal incidence, and the colour is that of its mirror reflection in daylight. They and ε are means over polarisations. The film is free-standing and has that mean ε, and the sunlight is AM1.5G. The sphere is far smaller than the wavelength, and a value for a range is a mean over photon energy.", "r²SCAN puts the filled d bands of Ag too high, so any transitions from them begin too low, in a true metal by some tenths of an eV.", "The lowest plasmon is taken as the first energy at which ε₁ rises through zero with an ε₂ under 2, or under 5 if that zero is sharp. The strongest peak of energy loss can lie far higher. Over 8 eV ε₁ often grazes zero, so the plasmon can be many eV wide, and another zero could have counted. Its energy hasn't been tested against measurement."], "values": {"unscreened_plasma_energy_of_free_electrons_eV": 7.42, "least_unscreened_plasma_energy_over_polarisations_eV": 5.77, "polarisation_of_plasmon_and_onset": "across c", "lowest_plasmon_eV": 12.28, "interband_onset_eV": null, "reflectance_percent": {"450 nm": 82, "550 nm": 82, "633 nm": 83, "650 nm": 82}, "permittivity_at_633_nm": {"ε1": -32, "ε2": 25}, "interband_ε2": {"0.5 eV": 156, "0.75 eV": 89, "1 eV": 75, "1.25 eV": 55, "1.5 eV": 34, "2 eV": 23, "3 eV": 10, "5 eV": 2.5}, "plasmonic_quality_−ε1/ε2_at_633_nm": 1.3, "colour_CIELAB": {"L*": 93, "a*": 0, "b*": 0, "C*": 0}, "sunlight_absorbed_by_an_opaque_piece_percent": 17, "daylight_through_a_10_nm_film_percent": 13, "width_of_hyperbolic_range_eV": 0.0, "absorption_of_a_small_sphere_in_water_um2_per_um3": {"400 to 700 nm": 5.2, "700 to 1350 nm": 1.9}, "mean_interband_ε2_from_800_to_2500_nm": 74}, "structure": {"cell": {"a": 3.033, "c": 21.256}, "sites": [["Ag", "1a", 0, 0, 0], ["Ag", "2c", 0, 0, 0.3019], ["Zn", "1b", 0, 0, 0.5], ["Ga", "2d", "1/3", "2/3", 0.1007], ["Ga", "2d", "1/3", "2/3", 0.4044], ["Ga", "2d", "1/3", "2/3", 0.7991]], "relaxed_in": "r²SCAN", "starting_structure": "a calculated one from the Alexandria database"}, "ground_state": {"method": "r²SCAN", "program": "dft", "energy_above_hull_meV_per_atom": 81, "magnetic_order": "none"}, "notes_on_the_results": {"notes": ["The free electrons' plasma energy is 7.42 eV (8.1 across c and 5.8 along c). The plasmon is given for light polarised across c, where the crystal conducts best. With the transitions between bands, the lowest plasmon lies at 12.28 eV, where that polarisation's ε₁ rises through zero and ε₂, with the free electrons' part, is 0.73.", "For light polarised across c, the ε₂ of the transitions between bands is already over 1 at 0.3 eV, the lowest energy that is looked at, so no onset is given. A clear window, in which it stays under 1 just above the plasmon, is looked for only where the plasmon lies under 5 eV.", "At 633 nm, by axis, ε is −45 + 17i across c and −6.4 + 41i along c. Depending on the polarisation, it reflects 90% across c and 67% along c, a contrast of 23 points.", "Between 0.5 and 5 eV, a small sphere of it in water absorbs with its most prominent peak at 1.48 eV, where its cross-section for each volume is 2.9 μm² per μm³ and ε is −1.2 + 24i for the polarisation that absorbs most. By 5 eV that cross-section has risen further, to 118. The sphere's plasmon needs ε₁ near −3.5 and a small ε₂.", "From 1.50 eV to 1.81 eV, ε₁ is negative for one polarisation and positive for another. But to count as hyperbolic it has to be larger in size than ε₂ in both, and no such range is 0.05 eV wide. Within that stretch it comes nearest at 1.60 eV, where ε is −61 + 36i across c and 8.5 + 31i along c."]}, "run_times": {"this_property": ["r²SCAN single point with independent-particle optics (10 atoms, 392 k-points, 129 bands, k·p interpolation between the k-points): 2.4 min on 4 vCPUs (AMD EPYC)."]}}